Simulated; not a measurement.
{"formula": "Sr(SH)I", "space_group": "P6_3mc", "property": "refractive index and optical absorption", "method": {"name": "r²SCAN+rVV10 by independent particles, moved to HSE06's gap, without excitons, local fields, phonons or spin–orbit coupling", "program": "dft", "known_error": "In our tests on 54 crystals with direct gaps over 1.2 eV, it missed the refractive index measured below the gap by 3% on average, while Abbe numbers were about a quarter too high, and absorption near the edge was often only half the measured."}, "notes": ["If p, d or f levels of I form a band edge, spin–orbit coupling mixes them, which can brighten a weak or forbidden transition, though not one that parity forbids, and can shrink the spread between polarisations.", "The remaining notes are on the crystal's structure and ground state.", "The gap in r²SCAN+rVV10 is typically 20 to 30% too narrow, by our tests.", "With spin–orbit coupling a gap in r²SCAN+rVV10 is usually too narrow, so it needn't be nearer the real one than the gap without."], "caution": "Some of these results are doubtful; see the notes after them.", "structure": {"cell": {"a": 4.896, "c": 11.292}, "sites": [["Sr", "2b", "1/3", "2/3", 0], ["H", "2a", 0, 0, 0.1916], ["S", "2a", 0, 0, 0.0728], ["I", "2b", "1/3", "2/3", 0.3225]], "relaxed_in": "r²SCAN+rVV10", "starting_structure": "a calculated one, made by putting other elements into a structure from the Materials Project or the Crystallography Open Database and relaxing it with the learned potential PET-OMat"}, "values": {"refractive_index_at_long_wavelengths": 1.87, "electronic_permittivity": 3.5, "refractive_index_at_589_nm": 1.92, "refractive_index_at_589_nm_by_polarisation": {"across c": 1.92, "along c": 1.91}, "birefringence_at_long_wavelengths": 0.006, "birefringence_at_589_nm": 0.01, "abbe_number": 27, "onset_of_direct_absorption_at_1_per_μm_eV": 5.13, "onset_above_band_gap_eV": 0.23, "onset_of_direct_absorption_at_10_per_μm_eV": 5.6, "direct_absorption_at_589_nm_per_μm": 0, "efficiency_of_an_ideal_solar_cell_0.5_μm_thick_by_direct_absorption_percent": 0.0}, "ground_state": {"method": "r²SCAN+rVV10", "program": "dft", "energy_above_hull_meV_per_atom": 0, "magnetic_order": "none"}, "notes_on_the_results": {"notes": ["Every transition is moved up by 0.68 eV, which makes the least direct gap 4.90 eV, as in HSE06. That is also its band gap.", "The transition across r²SCAN+rVV10's least direct gap, at M, is weak: its Kane energy 2|p|²/m is 0.04 eV, as a mean over polarisations (0.00 across c and 0.11 along c). The first transition at that point whose mean Kane energy is 1 eV or more lies 1.11 eV higher.", "Some polarisation reaches 1 per μm at 5.13 eV, and at 5.23 eV all of them do, a spread of 0.10 eV. By axis, it is first reached at 5.13 eV across c and 5.23 eV along c.", "Up to 12 eV, the mean ε₂, smoothed by 0.1 eV, has peaks of 7.6 at 6.8 eV and 2.8 at 10.6 eV.", "Spin–orbit coupling, which is left out, narrows the least direct gap by 0.12 eV, and may move the onsets by as much.", "The onsets share the error of HSE06's gap. In our tests on crystals other than halides to which it gave 4 to 6 eV, HSE06 missed 14 measured band gaps by 0.4 eV on average, nearly always too narrow, and 28 edges of absorption by as much, either way."]}, "run_times": {"this_property": ["HSE06 single point with band energies (8 atoms, 32 k-points, bands at 2 k-points): 11 s on 16 vCPUs (AMD EPYC).", "r²SCAN+rVV10 single point with independent-particle optics (8 atoms, 108 k-points, 86 bands, k·p interpolation between the k-points): 48 s on 4 vCPUs (Intel Xeon).", "r²SCAN+rVV10 single point with independent-particle optics (8 atoms, 108 k-points, 1 k-point for the optics, 31 empty bands): 22 s on 4 vCPUs (Intel Xeon).", "Together these used 7.6 vCPU-minutes."]}}